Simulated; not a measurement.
{"formula": "LaSiO3F", "space_group": "P-62c", "property": "infrared spectrum", "method": {"name": "r²SCAN, from the harmonic vibrations at Γ and the Born charges", "program": "dft", "known_error": "In our tests of r²SCAN on 200 measured infrared and Raman lines of 41 crystals, half of the frequencies were within 1.6% and nine in ten within 7%, soft ones worst, but no intensity was compared with a measurement."}, "notes": ["By symmetry, the optical modes are 9A1′ + 16E″, seen in Raman spectra alone; 8A2″, seen in infrared spectra alone; 19E′, seen in both Raman and infrared spectra; and 7A1″ + 11A2′, seen in neither.", "Only a few kinds of bond are examined in naming a mode's motion, so it may also stretch others.", "The lines are at their harmonic, transverse frequencies. Stability away from Γ wasn't calculated. Intensities are areas, averaged over directions and for a mole of the formula as it's written. A relative one has the largest as 100, and is null where symmetry forbids the line. Brackets give the direction of the field that is absorbed. Only the main shares of the kinetic energy are given.", "The remaining notes are on the crystal's structure and ground state.", "The gap in r²SCAN is typically 20 to 30% too narrow, by our tests."], "structure": {"cell": {"a": 7.082, "c": 10.892}, "sites": [["La", "6g", 0.3558, 0, 0], ["Si", "6h", 0.0468, 0.7751, 0.25], ["O", "6h", 0.2351, 0.0414, 0.25], ["O", "12i", 0.0772, 0.6815, 0.1232], ["F", "2a", 0, 0, 0], ["F", "4f", "1/3", "2/3", 0.5749]], "relaxed_in": "r²SCAN", "starting_structure": "a measured one from the Crystallography Open Database"}, "values": {"infrared_active_lines": 27, "strongest_line_cm-1": 1032, "its_intensity_km_per_mol": 1082, "total_intensity_km_per_mol": 4135, "highest_polar_longitudinal_frequency_cm-1": 1142, "lines": [{"frequency_cm-1": 60, "symmetry": "E″", "relative_intensity": null, "raman_active": true, "kinetic_energy": "La 88%"}, {"frequency_cm-1": 81, "symmetry": "E′ (⊥ c)", "relative_intensity": 1, "raman_active": true, "kinetic_energy": "La 81%"}, {"frequency_cm-1": 92, "symmetry": "E″", "relative_intensity": null, "raman_active": true, "kinetic_energy": "La 89%"}, {"frequency_cm-1": 117, "symmetry": "A2′", "relative_intensity": null, "raman_active": false, "kinetic_energy": "La 66%, F 25%"}, {"frequency_cm-1": 117, "symmetry": "E″", "relative_intensity": null, "raman_active": true, "kinetic_energy": "O 47%, La 45%"}, {"frequency_cm-1": 119, "symmetry": "A2″ (∥ c)", "relative_intensity": 0, "raman_active": false, "kinetic_energy": "La 37%, O 34%, F 29%"}, {"frequency_cm-1": 124, "symmetry": "E′ (⊥ c)", "relative_intensity": 0, "raman_active": true, "kinetic_energy": "La 41%, O 35%, Si 23%"}, {"frequency_cm-1": 128, "symmetry": "E″", "relative_intensity": null, "raman_active": true, "kinetic_energy": "O 75%, La 20%", "motion": "bends Si₃O₉ groups"}, {"frequency_cm-1": 132, "symmetry": "A1′", "relative_intensity": null, "raman_active": true, "kinetic_energy": "La 65%, O 16%"}, {"frequency_cm-1": 143, "symmetry": "A1″", "relative_intensity": null, "raman_active": false, "kinetic_energy": "La 74%"}, {"frequency_cm-1": 150, "symmetry": "A2′", "relative_intensity": null, "raman_active": false, "kinetic_energy": "F 53%, La 37%"}, {"frequency_cm-1": 152, "symmetry": "E′ (⊥ c)", "relative_intensity": 25, "raman_active": true, "kinetic_energy": "O 39%, La 37%, Si 23%", "motion": "shifts Si₃O₉ groups"}, {"frequency_cm-1": 165, "symmetry": "A2″ (∥ c)", "relative_intensity": 21, "raman_active": false, "kinetic_energy": "O 53%, La 25%", "motion": "stretches La–O"}, {"frequency_cm-1": 176, "symmetry": "A2″ (∥ c)", "relative_intensity": 0, "raman_active": false, "kinetic_energy": "F 56%, La 29%"}, {"frequency_cm-1": 181, "symmetry": "E″", "relative_intensity": null, "raman_active": true, "kinetic_energy": "O 57%, La 35%", "motion": "stretches La–O"}, {"frequency_cm-1": 181, "symmetry": "A1″", "relative_intensity": null, "raman_active": false, "kinetic_energy": "O 63%, Si 16%, La 16%", "motion": "stretches La–O"}, {"frequency_cm-1": 184, "symmetry": "E′ (⊥ c)", "relative_intensity": 16, "raman_active": true, "kinetic_energy": "La 70%, O 19%"}, {"frequency_cm-1": 194, "symmetry": "A2′", "relative_intensity": null, "raman_active": false, "kinetic_energy": "O 57%, Si 30%", "motion": "turns Si₃O₉ groups"}, {"frequency_cm-1": 201, "symmetry": "A1′", "relative_intensity": null, "raman_active": true, "kinetic_energy": "O 36%, La 34%, Si 17%"}, {"frequency_cm-1": 204, "symmetry": "E″", "relative_intensity": null, "raman_active": true, "kinetic_energy": "O 73%, F 19%", "motion": "stretches La–O"}, {"frequency_cm-1": 210, "symmetry": "A2′", "relative_intensity": null, "raman_active": false, "kinetic_energy": "La 55%, F 43%"}, {"frequency_cm-1": 220, "symmetry": "A1″", "relative_intensity": null, "raman_active": false, "kinetic_energy": "F 58%, O 34%"}, {"frequency_cm-1": 225, "symmetry": "E″", "relative_intensity": null, "raman_active": true, "kinetic_energy": "O 67%, F 16%", "motion": "stretches La–O"}, {"frequency_cm-1": 241, "symmetry": "A2″ (∥ c)", "relative_intensity": 4, "raman_active": false, "kinetic_energy": "O 49%, La 34%"}, {"frequency_cm-1": 246, "symmetry": "E′ (⊥ c)", "relative_intensity": 1, "raman_active": true, "kinetic_energy": "F 49%, O 41%", "motion": "stretches La–F"}, {"frequency_cm-1": 248, "symmetry": "A2″ (∥ c)", "relative_intensity": 7, "raman_active": false, "kinetic_energy": "F 72%, O 18%"}, {"frequency_cm-1": 251, "symmetry": "A1′", "relative_intensity": null, "raman_active": true, "kinetic_energy": "F 72%"}, {"frequency_cm-1": 263, "symmetry": "E′ (⊥ c)", "relative_intensity": 0, "raman_active": true, "kinetic_energy": "O 62%, F 21%, Si 17%", "motion": "bends Si₃O₉ groups"}, {"frequency_cm-1": 275, "symmetry": "A1″", "relative_intensity": null, "raman_active": false, "kinetic_energy": "O 69%, Si 19%", "motion": "shifts Si₃O₉ groups"}, {"frequency_cm-1": 279, "symmetry": "A2′", "relative_intensity": null, "raman_active": false, "kinetic_energy": "F 66%, La 29%"}, {"frequency_cm-1": 291, "symmetry": "E″", "relative_intensity": null, "raman_active": true, "kinetic_energy": "F 68%, O 22%", "motion": "stretches La–F"}, {"frequency_cm-1": 292, "symmetry": "E′ (⊥ c)", "relative_intensity": 13, "raman_active": true, "kinetic_energy": "F 66%, O 26%", "motion": "stretches La–F"}, {"frequency_cm-1": 297, "symmetry": "E″", "relative_intensity": null, "raman_active": true, "kinetic_energy": "F 70%, O 20%", "motion": "stretches La–F"}, {"frequency_cm-1": 298, "symmetry": "E′ (⊥ c)", "relative_intensity": 23, "raman_active": true, "kinetic_energy": "F 50%, O 40%", "motion": "stretches La–F"}, {"frequency_cm-1": 303, "symmetry": "E″", "relative_intensity": null, "raman_active": true, "kinetic_energy": "F 55%, O 42%", "motion": "stretches La–F and La–O"}, {"frequency_cm-1": 308, "symmetry": "E′ (⊥ c)", "relative_intensity": 4, "raman_active": true, "kinetic_energy": "F 46%, O 41%", "motion": "stretches La–F"}, {"frequency_cm-1": 335, "symmetry": "A2″ (∥ c)", "relative_intensity": 1, "raman_active": false, "kinetic_energy": "O 92%", "motion": "bends Si₃O₉ groups"}, {"frequency_cm-1": 335, "symmetry": "A1′", "relative_intensity": null, "raman_active": true, "kinetic_energy": "O 87%", "motion": "bends Si₃O₉ groups"}, {"frequency_cm-1": 341, "symmetry": "A2′", "relative_intensity": null, "raman_active": false, "kinetic_energy": "O 79%", "motion": "bends Si₃O₉ groups"}, {"frequency_cm-1": 347, "symmetry": "A1″", "relative_intensity": null, "raman_active": false, "kinetic_energy": "O 88%", "motion": "bends Si₃O₉ groups"}, {"frequency_cm-1": 361, "symmetry": "E′ (⊥ c)", "relative_intensity": 0, "raman_active": true, "kinetic_energy": "O 72%, F 20%", "motion": "bends Si₃O₉ groups"}, {"frequency_cm-1": 367, "symmetry": "E″", "relative_intensity": null, "raman_active": true, "kinetic_energy": "O 75%, F 17%", "motion": "bends Si₃O₉ groups"}, {"frequency_cm-1": 390, "symmetry": "E′ (⊥ c)", "relative_intensity": 1, "raman_active": true, "kinetic_energy": "O 55%, Si 25%, F 20%", "motion": "bends Si₃O₉ groups"}, {"frequency_cm-1": 392, "symmetry": "E″", "relative_intensity": null, "raman_active": true, "kinetic_energy": "O 59%, F 26%", "motion": "bends Si₃O₉ groups"}, {"frequency_cm-1": 439, "symmetry": "E′ (⊥ c)", "relative_intensity": 21, "raman_active": true, "kinetic_energy": "O 71%, Si 26%", "motion": "bends Si₃O₉ groups"}, {"frequency_cm-1": 458, "symmetry": "E′ (⊥ c)", "relative_intensity": 9, "raman_active": true, "kinetic_energy": "O 76%", "motion": "bends Si₃O₉ groups"}, {"frequency_cm-1": 459, "symmetry": "E″", "relative_intensity": null, "raman_active": true, "kinetic_energy": "O 72%, Si 28%", "motion": "bends Si₃O₉ groups"}, {"frequency_cm-1": 460, "symmetry": "A2′", "relative_intensity": null, "raman_active": false, "kinetic_energy": "O 52%, Si 46%", "motion": "bends Si₃O₉ groups"}, {"frequency_cm-1": 461, "symmetry": "A1′", "relative_intensity": null, "raman_active": true, "kinetic_energy": "O 54%, Si 45%", "motion": "bends Si₃O₉ groups"}, {"frequency_cm-1": 502, "symmetry": "E″", "relative_intensity": null, "raman_active": true, "kinetic_energy": "O 70%, Si 20%", "motion": "bends Si₃O₉ groups"}, {"frequency_cm-1": 524, "symmetry": "A2″ (∥ c)", "relative_intensity": 6, "raman_active": false, "kinetic_energy": "O 74%, Si 23%", "motion": "bends Si₃O₉ groups"}, {"frequency_cm-1": 537, "symmetry": "A1″", "relative_intensity": null, "raman_active": false, "kinetic_energy": "O 84%, Si 16%", "motion": "bends Si₃O₉ groups"}, {"frequency_cm-1": 546, "symmetry": "A2′", "relative_intensity": null, "raman_active": false, "kinetic_energy": "O 94%", "motion": "bends Si₃O₉ groups"}, {"frequency_cm-1": 549, "symmetry": "A1′", "relative_intensity": null, "raman_active": true, "kinetic_energy": "O 97%", "motion": "bends Si₃O₉ groups"}, {"frequency_cm-1": 571, "symmetry": "A2′", "relative_intensity": null, "raman_active": false, "kinetic_energy": "Si 55%, O 44%", "motion": "stretches Si–O symmetrically"}, {"frequency_cm-1": 574, "symmetry": "A1′", "relative_intensity": null, "raman_active": true, "kinetic_energy": "Si 57%, O 42%", "motion": "stretches Si–O symmetrically"}, {"frequency_cm-1": 692, "symmetry": "E′ (⊥ c)", "relative_intensity": 3, "raman_active": true, "kinetic_energy": "Si 63%, O 37%", "motion": "stretches Si–O"}, {"frequency_cm-1": 696, "symmetry": "E′ (⊥ c)", "relative_intensity": 31, "raman_active": true, "kinetic_energy": "Si 61%, O 39%", "motion": "stretches Si–O"}, {"frequency_cm-1": 893, "symmetry": "A2′", "relative_intensity": null, "raman_active": false, "kinetic_energy": "O 83%, Si 17%", "motion": "stretches Si–O antisymmetrically"}, {"frequency_cm-1": 893, "symmetry": "A1′", "relative_intensity": null, "raman_active": true, "kinetic_energy": "O 83%, Si 17%", "motion": "stretches Si–O antisymmetrically"}, {"frequency_cm-1": 912, "symmetry": "E′ (⊥ c)", "relative_intensity": 4, "raman_active": true, "kinetic_energy": "O 68%, Si 32%", "motion": "stretches Si–O"}, {"frequency_cm-1": 931, "symmetry": "E′ (⊥ c)", "relative_intensity": 75, "raman_active": true, "kinetic_energy": "O 70%, Si 30%", "motion": "stretches Si–O"}, {"frequency_cm-1": 960, "symmetry": "E′ (⊥ c)", "relative_intensity": 9, "raman_active": true, "kinetic_energy": "O 90%", "motion": "stretches Si–O"}, {"frequency_cm-1": 965, "symmetry": "E′ (⊥ c)", "relative_intensity": 6, "raman_active": true, "kinetic_energy": "O 90%", "motion": "stretches Si–O"}, {"frequency_cm-1": 987, "symmetry": "A2′", "relative_intensity": null, "raman_active": false, "kinetic_energy": "O 71%, Si 28%", "motion": "stretches Si–O symmetrically"}, {"frequency_cm-1": 996, "symmetry": "A1′", "relative_intensity": null, "raman_active": true, "kinetic_energy": "O 72%, Si 28%", "motion": "stretches Si–O symmetrically"}, {"frequency_cm-1": 1025, "symmetry": "E″", "relative_intensity": null, "raman_active": true, "kinetic_energy": "O 53%, Si 47%", "motion": "stretches Si–O antisymmetrically"}, {"frequency_cm-1": 1032, "symmetry": "A2″ (∥ c)", "relative_intensity": 100, "raman_active": false, "kinetic_energy": "O 52%, Si 48%", "motion": "stretches Si–O antisymmetrically"}, {"frequency_cm-1": 1047, "symmetry": "E″", "relative_intensity": null, "raman_active": true, "kinetic_energy": "O 55%, Si 45%", "motion": "stretches Si–O antisymmetrically"}, {"frequency_cm-1": 1145, "symmetry": "A1″", "relative_intensity": null, "raman_active": false, "kinetic_energy": "O 54%, Si 46%", "motion": "stretches Si–O antisymmetrically"}]}, "ground_state": {"method": "r²SCAN", "program": "dft", "energy_above_hull_meV_per_atom": 0, "magnetic_order": "none"}, "notes_on_the_results": {"notes": ["The Born charges, as means over directions and each element's atoms, are 4.15 for La, 3.21 for Si, −1.98 for O and −1.43 for F. A line's dipole needn't follow from the mean Born charges, since their principal values run from −2.77 to −1.31 for O and from −1.72 to −0.79 for F."]}, "run_times": {"this_property": ["r²SCAN DFPT Γ-point phonons, permittivity and Born charges with their ground state (36 atoms, 48 k-points, further k-points of its own for the field's response): 2.5 min on 16 vCPUs (AMD EPYC)."]}}